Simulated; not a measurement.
{"formula": "Ag2SnGeS4", "space_group": "Pmn2_1", "property": "point defect", "of": {"defect": "Ag on Sn's site"}, "method": {"name": "HSE06 supercell at one k-point, with the atoms held where r²SCAN left them after a search in PBEsol, and corrected for its size", "program": "VASP 6.6.1, with our DFT code for the band gap and the permittivities, our DFT code for the step to the valence-band top, and pydefect 0.10.1 for the correction", "known_error": "This sort of defect wasn't checked systematically, but donors' levels deeper than 0.1 eV were 0.3 eV from measured ones on average, and anion vacancies' 0.5 eV. Any check of this hybrid's levels against measurement, here or in the notes, used r²SCAN's step from the supercell's highest filled level to the valence-band top. None was repeated with the hybrid's own step, which is used here. That step is calculated in our DFT code, and is taken to be the same in VASP."}, "notes": ["Charges from +1 to −3 were calculated, in a supercell of 64 atoms whose images lie 12.5 Å apart. There, at one mean-value k-point, away from Γ, VASP relaxed 18 defect structures with PBEsol, and then, with r²SCAN, the best at each charge that the defect held. A relaxation stops, often at its first step in the second functional, once it is predicted to gain under 4 meV more in the first or 8 meV in the second, and that gain is counted. One that runs out of steps may have up to 50 meV left. The size correction (after Kumagai and Oba) uses a static permittivity of 10 to 25 by axis.", "Only the nearest neighbours are listed, so longer bonds may be left out.", "The remaining notes are on the crystal's structure and ground state.", "r²SCAN puts Cu's and Ag's filled d levels too high, so such a compound's gap is typically 0.6 to 1.1 eV too narrow, and can close."], "caution": "Some of these results are doubtful; see the notes after them.", "structure": {"cell": {"a": 9.177, "b": 6.549, "c": 6.229}, "sites": [["Ag", "4b", 0.2464, 0.2007, 0], ["Sn", "2a", 0, 0.7357, 0.0324], ["Ge", "2a", 0, 0.3385, 0.4964], ["S", "2a", 0, 0.347, 0.1324], ["S", "2a", 0, 0.663, 0.6123], ["S", "4b", 0.2037, 0.1863, 0.5945]], "relaxed_in": "r²SCAN", "starting_structure": "a calculated one from the Alexandria database"}, "values": {"host_band_gap_eV": 2.19, "stable_charges": [0, -1, -3], "transition_levels": [{"charges": "0/-1", "above_valence_band_eV": null, "below_conduction_band_eV": null}, {"charges": "-1/-3", "above_valence_band_eV": 1.96, "below_conduction_band_eV": 0.23}]}, "ground_state": {"method": "r²SCAN", "program": "our DFT code", "energy_above_hull_meV_per_atom": 11, "magnetic_order": "none"}, "notes_on_the_results": {"notes": ["VASP then ran HSE06 on four of the defect's structures and on the perfect cell, with the atoms held. Those are the states that were stable in r²SCAN or might become so, with any other spin that lay lowest in PBEsol but that neither of the two could hold, and the hybrid hasn't tested any other charge. The valence-band top is the perfect cell's highest level, moved by HSE06's own step from its k-point to the true top, and the gap of 2.2 eV is HSE06's by our DFT code. These values leave out spin–orbit coupling, which narrows the ground state's gap by 0.02 eV. The step from the perfect cell's highest filled level to the valence-band top is 0.41 eV, by two HSE06 runs in our DFT code on r²SCAN's structures: the perfect supercell at its one k-point, and the crystal's own cell on a k-mesh. Having only one k-point shifts that level, usually downwards through the exact exchange, and counting the step from it cancels that error.", "A carrier is widely spread in the hybrid. In so small a cell its exchange with itself and the size correction then make its level too deep, so that isn't settled. In our tests such acceptors came out 0.15 to 0.35 eV deeper than measured.", "As the Fermi level rises through the gap, the defect's charge goes from 0 to −1, then −3. (0/−1) isn't settled, and came out 0.05 eV above the valence-band top and 2.14 eV below the conduction-band bottom. (−1/−3) lies 1.96 eV above the valence-band top and 0.23 eV below the conduction-band bottom. It takes more than one electron at once (negative U), and there the charge −2 lies 0.34 eV higher. No positive state was found to be stable in the gap.", "At a charge of −1, it has 3 S at 2.46 to 2.51 Å, where Sn had 4 S at 2.62 to 2.79 Å (of which 1 S is now 3.81 Å away), and lies 1.3 Å off the site. At a charge of 0, with one unpaired electron and 55% of the atoms' spin on three S, one Sn and two Ag, it has 3 S at 2.45 to 2.54 Å and 1 Ag at 2.93 Å, where Sn had 4 S at 2.62 to 2.79 Å (of which 1 S is now 3.92 Å away), and lies 1.4 Å off the site. At a charge of −3, it has 4 S at 2.47 to 2.60 Å, where Sn had 4 S at 2.62 to 2.79 Å, and lies 0.7 Å off the site, and one S atom has moved 0.8 Å towards the defect's site.", "At a charge of 0 a carrier has a wide orbital, which in so small a cell gains up to 0.09 eV too much by exchange with itself, so it may be bound that much less.", "Where Ag has a partly filled d or f shell, its levels are less sure, since its structures and spins come from semilocal functionals, and a hybrid too can misplace such a shell. That near the conduction-band bottom, and at so high a charge, (−1/−3) may not lie in the gap at all, given the error of the correction for the cell's size. Not every starting structure settled in the search for a distortion that traps a hole at a charge of −3, so a lower state at a charge of −2 may have been missed."]}, "run_times": {"this_property": ["Our DFT code, r²SCAN single point (16 atoms, 24 k-points): 12 s on 4 vCPUs (AMD EPYC).", "Our DFT code, HSE06 single point with band energies (16 atoms, 24 k-points, bands at 9 k-points): 3.4 min on 16 vCPUs (AMD EPYC).", "Our DFT code, r²SCAN single point with band energies (16 atoms, 64 k-points, bands at 4 k-points): 21 s on 4 vCPUs (Intel Xeon).", "Our DFT code, r²SCAN DFPT Γ-point phonons, permittivity and Born charges with their ground state (16 atoms, 36 k-points, 567-point k-mesh for the density and further k-points of its own for the field's response): 5.6 min on 16 vCPUs (AMD EPYC).", "pydefect, finite-size charge corrections, 22 runs: 2 to 3 s each on 4 vCPUs (AMD EPYC), summing to 52 s.", "Our DFT code, HSE06 single point of the perfect supercell for the step to the valence-band top (64 atoms, 1 k-point): 39 s on 16 vCPUs (Intel Xeon).", "Our DFT code, HSE06 single point with band edges for the step to the valence-band top (16 atoms, 48 k-points): 47 s on 16 vCPUs (Intel Xeon).", "Its runs, timed or not, include those on the perfect crystal, and the semilocal search for the defect's structures."]}}